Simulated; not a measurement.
{"formula": "NiRuRhIr", "space_group": "R3m", "property": "magnetic ordering temperature, exchange couplings and magnons", "method": {"name": "r²SCAN linear response, with a classical Monte Carlo", "program": "The DFT code and UppASD 6.0.2"}, "notes": ["The spins are turned slightly, with all the electrons free to relax, and the energy is mapped on E = −Σ J e·e over pairs of unit vectors, so a positive J favours parallel spins.", "The Curie–Weiss temperature is much rougher than an ordering temperature, and can have the wrong sign where couplings compete.", "A coupling's neighbours are the number of such pairs that an atom of its first site has, on average.", "The values leave out spin–orbit coupling.", "The remaining notes are on the crystal's structure and ground state.", "r²SCAN can give a metal moments that are too large, or that the real one lacks, and can choose the wrong order."], "caution": "Some of these results are doubtful; see the notes after them.", "values": {"neel_temperature_K": 133, "mean_field_temperature_K": 187, "curie_weiss_temperature_K": 154, "model_keeps_the_order": true, "magnon_bandwidth_meV": 226, "mean_spins_with_what_they_induce_μB": {"Ni": 0.77}, "chief_couplings": [{"pair": "Ni–Ni", "distance_Å": 2.68, "neighbours": 6, "spins": "parallel", "J_meV": 7.49}, {"pair": "Ni–Ni", "distance_Å": 4.65, "neighbours": 6, "spins": "parallel", "J_meV": -2.36}, {"pair": "Ni–Ni", "distance_Å": 5.37, "neighbours": 6, "spins": "parallel", "J_meV": 1.6}, {"pair": "Ni–Ni", "distance_Å": 8.05, "neighbours": 6, "spins": "parallel", "J_meV": 0.55}, {"pair": "Ni–Ni", "distance_Å": 9.0, "neighbours": 6, "spins": "opposed", "J_meV": -0.51}, {"pair": "Ni–Ni", "distance_Å": 10.13, "neighbours": 12, "spins": "opposed", "J_meV": -0.52}]}, "structure": {"cell": {"a": 2.683, "c": 25.356}, "sites": [["Ni", "3a", 0, 0, 0], ["Ru", "3a", 0, 0, 0.1661], ["Rh", "3a", 0, 0, 0.5844], ["Ir", "3a", 0, 0, 0.4146]], "relaxed_in": "r²SCAN", "starting_structure": "a calculated one from the Alexandria database"}, "ground_state": {"method": "r²SCAN", "program": "dft", "energy_above_hull_meV_per_atom": 68, "magnetic_order": "antiferromagnetic", "kind_of_order_is_decided_in_this_method": false}, "notes_on_the_results": {"notes": ["In this calculation it is a metal. The moments on Ru (0.13 μB) and Rh (0.19 μB) count as induced, and not as spins. Induced moments are by Hirshfeld's partitioning.", "All of one atom's couplings add up to: Ni +48.3 meV. In such a sum each counts as positive where it favours this order. The model fades them out between 12 and 24 Å, and each sum is of the faded ones, though the chief couplings are given whole. In the model, parallel spins lie 4.2 meV per spin above this order, with the structure held.", "In the model this order is stable against every small turn, so no spiral, canting or other order lies lower. But the DFT code, with all the couplings that its k-mesh gives and none faded out, warned that the order is unstable. So it is doubtful that the order holds, though the model keeps it.", "Moments this small change their size as they turn, which the model leaves out, so the temperatures may be wrong by a factor of two or more. Couplings that oppose this order cancel 34% of those that favour it. The Monte Carlo's figure is sensitive to errors in that share.", "The magnons are from linear spin-wave theory without anisotropy, and long waves travel at 13 km/s. But the long waves depend too much on distant couplings for that to be given as a value. The higher magnons would be broadened by the electrons' spin flips. The model holds these small moments at a fixed size, so its magnons may be far off.", "The response is on a k-mesh of 961 points, with a smearing of 0.1 eV.", "A metal's distant couplings converge slowly. In our test on 142 metals of up to 16 atoms, by the force theorem, a k-mesh 1.5 times as fine, with the couplings faded out by 36 Å, changed the mean-field temperature by a median 1%. It changed those stiffnesses and magnon speeds that we would give as values by a median 3%, and one in ten by over 14%, and it reversed the order's stability against small turns in 9 of the metals.", "With all its spins parallel, the crystal lies 1.9 meV per spin above this order in r²SCAN, which is far less than in the model. The long magnons' speed rests on that energy, so the model's is doubtful.", "The remaining notes are on the crystal's structure and ground state.", "The magnetic order is undecided, since the lowest states are too close to rank with confidence."]}, "run_times": {"this_property": ["r²SCAN single point (8 atoms, 169 k-points, spin-polarised, light settings): 16 s on 4 vCPUs (Intel Xeon).", "r²SCAN single point with exchange couplings (8 atoms, 961 k-points, spin-polarised): 18 min on 8 vCPUs (Intel Xeon).", "UppASD, classical Heisenberg Monte Carlo temperature scan with the model's ground state and spin waves (2 spins and 1,080 couplings per cell, supercells of some thousands of spins): 4.8 min on 4 vCPUs (AMD EPYC).", "Together these used 2.8 vCPU-hours."]}}